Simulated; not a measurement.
{"formula": "ScPd4Au4", "space_group": "I4/mmm", "property": "optical response and colour of a metal", "method": {"name": "r²SCAN", "program": "dft", "known_error": "In our tests on 21 metals, its reflectance near 633 nm missed the measured one by 4 percentage points in the median, but by 19 to 28 in copper, TiN and AuAl₂, and in an earlier test by 38 in VN."}, "notes": ["The spectrum is that of independent particles, without local fields or spin–orbit coupling. The free electrons' damping isn't calculated, but taken as 0.1 eV. The transitions between bands are smeared by 0.1 eV, and their lifetimes, which would smooth peaks and dips, are left out.", "A reflectance is a flat surface's at normal incidence, and the colour is that of its mirror reflection in daylight. They and ε are means over polarisations. The film is free-standing and has that mean ε, and the sunlight is AM1.5G. The sphere is far smaller than the wavelength, and a value for a range is a mean over photon energy. The dip is the lowest clear local minimum from 390 to 750 nm, and its place is only rough.", "r²SCAN puts the filled d bands of Au too high, so any transitions from them begin too low, in a true metal by some tenths of an eV.", "The lowest plasmon is taken as the first energy at which ε₁ rises through zero with an ε₂ under 2, or under 5 if that zero is sharp."], "structure": {"cell": {"a": 8.447, "c": 4.132}, "sites": [["Sc", "2a", 0, 0, 0], ["Pd", "8i", 0.331, 0, 0], ["Au", "8h", 0.3328, 0.3328, 0]], "relaxed_in": "r²SCAN", "starting_structure": "a calculated one, made by putting other elements into a structure from the Materials Project or the Crystallography Open Database and relaxing it with the learned potential PET-OMat"}, "values": {"unscreened_plasma_energy_of_free_electrons_eV": 5.14, "least_unscreened_plasma_energy_over_polarisations_eV": 4.66, "polarisation_of_plasmon_and_onset": "across c", "lowest_plasmon_eV": null, "interband_onset_eV": null, "reflectance_percent": {"450 nm": 49, "550 nm": 52, "633 nm": 57, "650 nm": 59}, "permittivity_at_633_nm": {"ε1": -4.7, "ε2": 18}, "dip_in_reflectance": {"wavelength_nm": 450, "reflectance_percent": 49}, "interband_ε2": {"0.5 eV": 35, "0.75 eV": 31, "1 eV": 28, "1.25 eV": 28, "1.5 eV": 28, "2 eV": 17, "3 eV": 16, "5 eV": 5.8}, "plasmonic_quality_−ε1/ε2_at_633_nm": 0.26, "colour_CIELAB": {"L*": 78, "a*": 2, "b*": 3, "C*": 4}, "sunlight_absorbed_by_an_opaque_piece_percent": 40, "daylight_through_a_10_nm_film_percent": 27, "width_of_hyperbolic_range_eV": 0.0, "absorption_of_a_small_sphere_in_water_um2_per_um3": {"400 to 700 nm": 16, "700 to 1350 nm": 5.0}, "mean_interband_ε2_from_800_to_2500_nm": 30}, "ground_state": {"method": "r²SCAN", "program": "dft", "energy_above_hull_meV_per_atom": 7, "magnetic_order": "none"}, "notes_on_the_results": {"notes": ["The free electrons' plasma energy is 5.14 eV (5.4 across c and 4.7 along c). The plasmon is given for light polarised across c, where the crystal conducts best. That polarisation's ε₁ first rises through zero at 2.57 eV, but with an ε₂ of 14 that is too damped to count as a plasmon. That polarisation has no plasmon up to 24 eV.", "For light polarised across c, the ε₂ of the transitions between bands is already over 1 at 0.3 eV, the lowest energy that is looked at, so no onset is given.", "At 633 nm, depending on the polarisation, it reflects 56% across c and 60% along c, a contrast of 4 points.", "The absorption of a small sphere of it in water has no strong, clear peak between 0.5 and 5 eV, but rises to 88 μm² per μm³ by 5 eV. The sphere's plasmon needs ε₁ near −3.5 and a small ε₂.", "From 0.85 eV to 1.46 eV, ε₁ is negative for one polarisation and positive for another, and that is the widest of several such stretches. But to count as hyperbolic it has to be larger in size than ε₂ in both, and no such range is 0.05 eV wide. Within that stretch it comes nearest at 1.16 eV, where ε is −9.6 + 27i across c and 11 + 33i along c."]}, "run_times": {"this_property": ["r²SCAN single point with independent-particle optics (9 atoms, 375 k-points, 151 bands, k·p interpolation between the k-points): 96 s on 4 vCPUs (AMD EPYC)."]}}